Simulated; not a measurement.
{"formula": "Tl2UO2F4", "space_group": "C2/m", "property": "effective masses", "method": {"name": "r²SCAN+rVV10 without spin–orbit coupling or phonons, as the bare bands' conductivity masses, averaged over each edge's carriers at 300 K", "program": "The DFT code and BoltzTraP2 26.3.1"}, "notes": ["A carrier's mass is the harmonic mean over directions.", "The distance to the next band is the least at one k-point, among the states within 0.1 eV of the edge.", "A density-of-states mass gives the effective density of states at 300 K, and can lie under the conductivity mass where a band isn't parabolic.", "Values are capped at 50 mₑ. A heavier mass is only rough, and the interpolation's noise can make it far too light.", "In reality an actinide's 5f bands are much changed by spin–orbit coupling and by correlation, which are left out, so the figures for any edge that is made of them are only a rough guide.", "Coordinates of k are in the reciprocal axes of the conventional cell.", "The remaining notes are on the crystal's structure and ground state.", "Where empty 5f levels set the gap, that in r²SCAN+rVV10 can be far narrower than a hybrid functional's, and we haven't tested it against measurement.", "With spin–orbit coupling a gap in r²SCAN+rVV10 is usually too narrow, so it needn't be nearer the real one than the gap without."], "caution": "Some of these results are doubtful; see the notes after them.", "structure": {"cell": {"a": 10.413, "b": 6.322, "c": 4.732, "beta": 92.18}, "sites": [["Tl", "4i", 0.3363, 0, 0.6702], ["U", "2a", 0, 0, 0], ["O", "4i", 0.14, 0, 0.2416], ["F", "8j", 0.0896, 0.2565, 0.7644]], "relaxed_in": "r²SCAN+rVV10", "starting_structure": "a calculated one, made by putting other elements into a structure from the Materials Project or the Crystallography Open Database and relaxing it with the learned potential PET-OMat"}, "values": {"electron_mass_mₑ": 42, "electron_masses_by_direction_mₑ": {"at 3° from c": 33, "along b": 42, "at 3° from the normal to the bc plane": "over 50"}, "electron_density_of_states_mass_mₑ": 24, "effective_density_of_conduction_states_at_300_K_per_cm3": 3e+21, "conduction_bottom_at": "near k = (0, 0.66, 0.5)", "distance_to_the_next_conduction_band_eV": 0.29, "hole_mass_mₑ": 1.9, "hole_masses_by_direction_mₑ": {"at 4° from [101]": 1.2, "at 26° from c": 2.3, "along b": 3.3}, "hole_density_of_states_mass_mₑ": 2.1, "effective_density_of_valence_states_at_300_K_per_cm3": 7.4e+19, "valence_top_at": "zone-boundary point k = (1, 0, −0.5)", "distance_to_the_next_valence_band_eV": 0.26}, "ground_state": {"method": "r²SCAN+rVV10", "program": "dft", "energy_above_hull_meV_per_atom": 0, "magnetic_order": "none"}, "notes_on_the_results": {"notes": ["The conduction band comes within 0.02 eV of its bottom at the zone-boundary point k = (1, 0, −0.5) too.", "Electrons, whose edge lies at a point near k = (0, 0.66, 0.5): 33.1 mₑ at 3° from c, 42.4 along b and 54 at 3° from the normal to the bc plane, with a harmonic mean of 41.6. Their band comes within 0.02 eV of that edge at the zone-boundary point k = (1, 0, −0.5), where the gap counts as direct. Their density-of-states mass, with all bands and valleys, is 24.4 mₑ. At the edge's own wavevector, the next band lies 0.40 eV higher. Among the states within 0.1 eV of the edge, that vertical distance falls to about 0.29 eV.", "HSE06 puts the conduction bottom near k = (0.06, 0.62, −0.5), so the electrons' masses may differ from these."], "on_the_method": {"known_error": "We have no test on bands as narrow as its electrons', whose masses depend strongly on the functional, and whose real carriers often hop as small polarons."}}, "run_times": {"this_property": ["r²SCAN+rVV10 single point with band energies, 5 runs (9 atoms, 60 k-points): from 5 s (bands at 266 k-points) to 14 s (bands at 320 k-points) on 16 vCPUs, summing to 51 s.", "r²SCAN+rVV10 single point with band energies (9 atoms, 60 k-points, bands at 1 k-point): 9 s on 4 vCPUs (Intel Xeon).", "BoltzTraP2, band interpolation and Boltzmann transport (9 atoms, 4 bands, 617 irreducible k-points): 8 s on 4 vCPUs (AMD EPYC).", "Together these used 15 vCPU-minutes."]}}